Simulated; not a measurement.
{"formula": "TiPd2In2", "space_group": "Pmmn", "property": "relaxed structure and formation energy", "method": {"name": "r²SCAN", "program": "dft", "known_error": "On alloys and other crystals with few anions or none in our tests, it missed measured formation enthalpies by 0.05 eV per atom and volumes by 1.5% on average. Its competing phases and elements may have used any of our builds. Put on one zero, their energies agreed within 0.13 meV per atom in nine of ten, but about one magnetic run in fifty ended in another state."}, "notes": ["A learned potential took the relaxation's first steps, and DFT finished it. No distortion of lower symmetry was looked for, except any that an order of spins or orbitals brings, so the crystal may be unstable against one.", "The hull is built from a list of measured and predicted phases of these elements, in the same method. Most of those were relaxed by a learned potential and then loosely by DFT, which in a few left the potential's cell as it was.", "In our tests the cohesive energies of 22 transition metals missed by 0.4 eV per atom on average, and a compound carries its elements' errors in proportion.", "The states at the Fermi level are averaged over about 0.1 eV.", "A label such as Pd1 counts that element's sites, in the structure's order.", "The formation energy is relative to ω-Ti (lower in r²SCAN than its usual form), fcc Pd (ferromagnetic in r²SCAN, unlike the real metal; the moments lower that metal by about 10 meV per Pd atom) and tetragonal In.", "Our list of phases has no other structure of this formula, so none was compared."], "values": {"formation_energy_eV_per_atom": -0.51, "energy_above_hull_meV_per_atom": 43, "cohesive_energy_eV_per_atom": 4.05, "band_gap_eV": 0.0, "states_at_fermi_level_per_eV_per_atom": 0.47, "unenhanced_sommerfeld_coefficient_mJ_per_K2_per_mol_of_atoms": 1.11, "density_g_per_cm3": 8.55, "volume_Å3_per_atom": 19.05, "magnetic_order": "none", "dimensions_of_bonding": 3, "is_polar": false, "nearest_neighbours_Å": {"Ti–Pd": 2.66, "Pd–In": 2.67}, "neighbours": {"Ti": "6 Pd (2 at 2.66, 2 at 2.75 and 2 at 2.76 Å) and 6 In (1 at 3.09, 4 at 3.18 and 1 at 3.21 Å)", "Pd1": "4 In (2 at 2.74 and 2 at 2.81 Å), 4 Ti (2 at 2.75 and 2 at 2.76 Å) and 5 Pd (1 at 3.06 and 4 at 3.18 Å)", "Pd2": "2 Ti at 2.66 Å, 6 In (2 at 2.67, 2 at 2.77 and 2 at 2.83 Å) and 1 Pd at 3.06 Å", "In1": "4 Pd (2 at 2.77 and 2 at 2.83 Å), 1 Ti at 3.09 Å and 5 In (1 at 3.10 and 4 at 3.18 Å)", "In2": "6 Pd (2 at 2.67, 2 at 2.74 and 2 at 2.81 Å), 1 In at 3.10 Å and 5 Ti (4 at 3.18 and 1 at 3.21 Å)"}, "lowest_mixture_of_other_formulas": [{"formula": "Pd2TiIn", "space_group": "Fm-3m", "share_of_atoms": 0.4, "formation_energy_eV_per_atom": -0.619, "structure_is_from": "the Materials Project"}, {"formula": "Pd2In3", "space_group": "P-3m1", "share_of_atoms": 0.333, "formation_energy_eV_per_atom": -0.556, "structure_is_from": "the Materials Project"}, {"formula": "Ti3Pd2In3", "space_group": "P-62m", "share_of_atoms": 0.267, "formation_energy_eV_per_atom": -0.451, "structure_is_from": "OQMD"}], "energy_above_that_mixture_meV_per_atom": 43}, "structure": {"origin_choice": 2, "cell": {"a": 4.463, "b": 4.544, "c": 9.395}, "sites": [["Ti", "2a", 0.25, 0.25, 0.1689], ["Pd", "2b", 0.25, 0.75, 0.0029], ["Pd", "2b", 0.25, 0.75, 0.6773], ["In", "2a", 0.25, 0.25, 0.4978], ["In", "2a", 0.25, 0.25, 0.8274]], "relaxed_in": "r²SCAN", "before_relaxation": {"source": "a calculated one from the Alexandria database", "space_group": "Pmmn", "origin_choice": 2, "cell": {"a": 4.506, "b": 4.578, "c": 9.469}, "sites": [["Ti", "2a", 0.25, 0.25, 0.1683], ["Pd", "2b", 0.25, 0.75, 0.0026], ["Pd", "2b", 0.25, 0.75, 0.6776], ["In", "2a", 0.25, 0.25, 0.4961], ["In", "2a", 0.25, 0.25, 0.8275]]}}, "notes_on_the_results": {"notes": ["No lower state came from starting with parallel or opposed spins. The first, coarse run had moments, which died in the relaxation."]}, "run_times": {"relaxation_and_ground_state": ["The learned potential PET-MAD, first guess at the structure, which DFT may not use (10 atoms): 12 s on 4 vCPUs (AMD EPYC).", "r²SCAN single point, 10 runs (10 atoms): from 10 s (180 k-points, light settings) to 36 s (180 k-points, spin-polarised, light settings) on 4 vCPUs (AMD EPYC), summing to 2.9 min.", "r²SCAN single point, 4 runs (20 atoms, spin-polarised, light settings): from 17 s (90 k-points) to 23 s (108 k-points) on 16 vCPUs (AMD EPYC), summing to 78 s.", "r²SCAN relaxation, 3 runs (10 atoms): from 17 s (196 k-points, spin-polarised, 5 steps) to 20 s (486 k-points, 4 steps) on 16 vCPUs (AMD EPYC), summing to 57 s.", "r²SCAN single point with band energies (10 atoms, 216 k-points, bands at 228 k-points): 15 s on 16 vCPUs (AMD EPYC).", "Together these used 52 vCPU-minutes."]}}